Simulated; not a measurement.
{"formula": "UAuGa", "space_group": "P6_3/mmc", "property": "magnetic ground state among collinear orders", "method": {"name": "r²SCAN", "program": "dft", "known_error": "On compounds of Ce, Yb and the actinides in our tests, it told rightly whether a magnet has a net moment or is an antiferromagnet in 29 of 41, and gave moments to 30 of 43 that have no magnetic order. Its competing phases and elements may have used any of our builds. Put on one zero, their energies agreed within 0.13 meV per atom in nine of ten, but about one magnetic run in fifty ended in another state."}, "notes": ["The moments are spins alone, and a site's is that within a sphere whose radius is about 0.4 of its atom's shortest bond.", "The values with spin–orbit coupling rest on a further run, with no atom moved and the spins started along c. All the others leave it out. A small change in an actinide's spin doesn't show that the coupling matters little.", "A partly filled 5f shell has several states in r²SCAN, and a calculation can end in one that is up to 0.1 eV per atom above the lowest, with another gap and another ranking of the magnetic orders. In our tests, r²SCAN's volumes for metals with moments on uranium ran from 4% too small to 7% too large.", "The moments on uranium are the spins alone, without the orbital moment, which opposes the spin and is usually as large or larger. The real moments on uranium, and their order, may be quite different, and in many such metals they vanish.", "The fillings of the 5f orbitals in these states weren't compared, so some of the difference between them may not be a coupling of the spins.", "DFT can miss strong correlation in the 5f bands of uranium, so the real states at the Fermi level may be quite different.", "r²SCAN can give a metal moments that are too large, or that the real one lacks, and can choose the wrong order."], "caution": "Some of these results are doubtful; see the notes after them.", "values": {"magnetic_order": "antiferromagnetic", "kind_of_order_is_decided_in_this_method": true, "net_moment_μB_per_formula_unit": 0.0, "site_moments_μB": {"U": [2.52, -2.52]}, "with_spin_orbit": {"sizes_of_spin_moments_μB": {"U": 2.38}}, "without_it_on_the_same_k_points": {"sizes_of_spin_moments_μB": {"U": 2.52}}, "list_of_orders": [{"order": "the ground state's order (spins opposed in none of the U–U pairs at 2.93 Å and 2/3 at 4.83 Å)", "energy_meV_per_magnetic_atom": -33}, {"order": "spins opposed in none of the U–U pairs at 2.93 Å and 1/3 at 4.83 Å", "energy_meV_per_magnetic_atom": -21}, {"order": "parallel spins", "energy_meV_per_magnetic_atom": 0}, {"order": "spins opposed in half of the U–U pairs at 2.93 Å and 2/3 at 4.83 Å", "energy_meV_per_magnetic_atom": 62}, {"order": "spins opposed in all of the U–U pairs at 2.93 Å and 2/3 at 4.83 Å (1.8 to 2.2 μB on U)", "energy_meV_per_magnetic_atom": 203}]}, "structure": {"cell": {"a": 4.799, "c": 5.945}, "sites": [["U", "2a", 0, 0, 0], ["Au", "2c", "1/3", "2/3", 0.25], ["Ga", "2d", "1/3", "2/3", 0.75]], "relaxed_in": "r²SCAN", "starting_structure": "a calculated one from the Materials Project"}, "ground_state": {"method": "r²SCAN", "program": "dft", "energy_above_hull_meV_per_atom": 0}, "notes_on_the_results": {"notes": ["By their coarse meshes of k-points, the list's energies can be several meV off.", "Spins are parallel out to 2.97 Å, and opposed in 2/3 of the U–U pairs at 4.80 Å and in 2/3 at 5.65 Å. The spins form alternating (100) layers, 4.2 Å apart.", "This is the lowest state found from eight collinear starts. The list's distances and energies, per U, are from rougher runs with fewer k-points, on the structure relaxed from parallel spins. With the two compared states relaxed and with the full k-points, this state lies 25 meV per U below parallel spins. The list leaves out further states, from +117 up."]}}